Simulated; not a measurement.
{"formula": "Ba2CuO2I", "space_group": "P2_1/m", "property": "refractive index and optical absorption", "method": {"name": "r²SCAN+rVV10 by independent particles, moved to HSE06's gap, without excitons, local fields, phonons or spin–orbit coupling", "program": "dft", "known_error": "In our tests on 54 crystals with direct gaps over 1.2 eV, it missed the refractive index measured below the gap by 3% on average, while Abbe numbers were about a quarter too high, and absorption near the edge was often only half the measured."}, "notes": ["If p, d or f levels of I form a band edge, spin–orbit coupling mixes them, which can brighten a weak or forbidden transition, though not one that parity forbids, and can shrink the spread between polarisations.", "The onsets share the error of HSE06's gap. In our tests on 80 compounds of Cu or Ag, HSE06 missed the measured gap by 0.35 eV on average, and was usually too narrow.", "Coordinates of k are in the reciprocal axes of the conventional cell.", "The remaining notes are on the crystal's structure and ground state.", "r²SCAN binds monovalent Cu in oxides too weakly against divalent Cu and the metal, by about 0.1 eV for each Cu atom in our test against measurement. So it makes Cu₂O unstable against CuO and Cu, though the real one is stable.", "r²SCAN+rVV10 puts Cu's and Ag's filled d levels too high, so such a compound's gap is typically 0.8 to 1.5 eV too narrow, and can close."], "structure": {"cell": {"a": 10.955, "b": 4.388, "c": 13.924, "beta": 91.61}, "sites": [["Ba", "2e", 0.0825, 0.25, 0.4045], ["Ba", "2e", 0.202, 0.25, 0.8951], ["Ba", "2e", 0.5922, 0.25, 0.3214], ["Ba", "2e", 0.6685, 0.25, 0.8555], ["Cu", "2e", 0.1665, 0.25, 0.6538], ["Cu", "2e", 0.5668, 0.25, 0.0914], ["O", "2e", 0.0309, 0.25, 0.5811], ["O", "2e", 0.3019, 0.25, 0.7288], ["O", "2e", 0.4439, 0.25, 0.1738], ["O", "2e", 0.7109, 0.25, 0.0334], ["I", "2e", 0.0639, 0.25, 0.1428], ["I", "2e", 0.6505, 0.25, 0.5868]], "relaxed_in": "r²SCAN+rVV10", "starting_structure": "a measured one from the Crystallography Open Database"}, "values": {"refractive_index_at_long_wavelengths": 1.9, "electronic_permittivity": 3.6, "refractive_index_at_589_nm": 1.95, "refractive_index_at_589_nm_by_polarisation": {"at 15° from a": 1.92, "at 16° from c": 1.95, "along b": 1.97}, "birefringence_at_long_wavelengths": 0.037, "birefringence_at_589_nm": 0.048, "abbe_number": 23, "onset_of_direct_absorption_at_1_per_μm_eV": 4.0, "onset_above_band_gap_eV": 0.1, "onset_of_direct_absorption_at_10_per_μm_eV": 4.7, "direct_absorption_at_589_nm_per_μm": 0, "efficiency_of_an_ideal_solar_cell_0.5_μm_thick_by_direct_absorption_percent": 0.0}, "ground_state": {"method": "r²SCAN+rVV10", "program": "dft", "energy_above_hull_meV_per_atom": 8, "magnetic_order": "none"}, "notes_on_the_results": {"notes": ["Every transition is moved up by 1.32 eV, which makes the least direct gap 3.90 eV, as in HSE06. That is also its band gap, to within 0.02 eV.", "The transition across r²SCAN+rVV10's least direct gap, at a point near k = (0.47, 0.47, −0.46), is weak: its Kane energy 2|p|²/m is 0.04 eV, as a mean over polarisations. That is summed over the 2 transitions within about 0.03 eV of the lowest. The first transition at that point whose mean Kane energy is 1 eV or more lies 0.82 eV higher.", "Some polarisation reaches 1 per μm at 3.95 eV, and at 4.04 eV all of them do, a spread of 0.09 eV. The first polarisation lies at 15° from c and the last at 40° from a, 63° apart.", "Up to 11 eV, the mean ε₂, smoothed by 0.1 eV, has peaks of 0.68 at 4.2 eV, 3.0 at 5.0 eV and 5.0 at 8.8 eV."]}, "run_times": {"this_property": ["HSE06 single point with band energies (24 atoms, 18 k-points, bands at 9 k-points): 52 s on 32 vCPUs (AMD EPYC).", "r²SCAN+rVV10 single point with independent-particle optics (24 atoms, 30 k-points, 295 bands, k·p interpolation between the k-points): 71 s on 16 vCPUs (AMD EPYC).", "r²SCAN+rVV10 single point with independent-particle optics (24 atoms, 30 k-points, 1 k-point for the optics, 91 empty bands): 41 s on 16 vCPUs (AMD EPYC).", "Together these used 58 vCPU-minutes."]}}